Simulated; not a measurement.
{"formula": "CoV2S4", "space_group": "C2/m", "property": "shifts of the vibrations at Γ with pressure", "method": {"name": "harmonic modes at Γ, from force constants by displacements in r²SCAN, in cells with 2% less and more volume, with the shape and atoms relaxed, in the same magnetic order", "program": "The DFT code, with our own scripts for the modes and their slopes", "known_error": "In our only test on a metal, Sb, the slope was nearly twice the measured one, while in 14 insulators without moments, half of 62 measured slopes, all under 10 cm⁻¹ per GPa, were met within 0.4."}, "notes": ["A Grüneisen parameter is −d ln ν/d ln V, and a slope is that times the frequency over the bulk modulus, both at zero pressure and 0 K.", "In our tests, two codes' Grüneisen parameters differed by up to 0.15 for lines above 170 cm⁻¹, and mostly by up to 0.4 for those from 90 to 150, and none under 90 was compared. For a line near 90 cm⁻¹ that pressure softens fast, they were −5.9 and −4.4.", "In our tests on 20 non-magnetic metals in r²SCAN, 1.5 times the k-points along each axis changed the highest line's Grüneisen parameter by 3% or less in 18, and by 10 and 14% in the other two.", "The cell's angles change too, so the axes' changes needn't add up to the volume's.", "The k-points can move a metal's low modes far: in our tests a denser mesh raised one by half in one metal, and made a large imaginary one real in another.", "The remaining notes are on the crystal's structure and ground state.", "r²SCAN can give a metal moments that are too large, or that the real one lacks, and can choose the wrong order."], "caution": "Some of these results are doubtful; see the notes after them.", "values": {"highest_mode_slope_cm-1_per_GPa": 2.8, "highest_mode_gruneisen_parameter": 0.57, "least_gruneisen_parameter_of_modes_from_50_cm-1": 0.57, "modes": [{"frequency_cm-1": 124, "symmetry": "Au", "allowed_in": "infrared", "gruneisen_parameter": 3.2, "slope_cm-1_per_GPa": 5.1, "kinetic_energy_and_motion": "Co 77%, V 17%; stretches Co–S"}, {"frequency_cm-1": 148, "symmetry": "Bu", "allowed_in": "infrared", "gruneisen_parameter": 2.1, "slope_cm-1_per_GPa": 3.8, "kinetic_energy_and_motion": "Co 73%, V 22%; stretches Co–S"}, {"frequency_cm-1": 154, "symmetry": "Bu", "allowed_in": "infrared", "gruneisen_parameter": 1.8, "slope_cm-1_per_GPa": 3.4, "kinetic_energy_and_motion": "Co 77%; stretches Co–S"}, {"frequency_cm-1": 169, "symmetry": "Bg", "allowed_in": "Raman", "gruneisen_parameter": 0.7, "slope_cm-1_per_GPa": 1.4, "kinetic_energy_and_motion": "V 62%, S 38%"}, {"frequency_cm-1": 174, "symmetry": "Ag", "allowed_in": "Raman", "gruneisen_parameter": 1.09, "slope_cm-1_per_GPa": 2.4, "kinetic_energy_and_motion": "V 68%, S 32%"}, {"frequency_cm-1": 216, "symmetry": "Ag", "allowed_in": "Raman", "gruneisen_parameter": 0.96, "slope_cm-1_per_GPa": 2.6, "kinetic_energy_and_motion": "S 54%, V 46%"}, {"frequency_cm-1": 223, "symmetry": "Bu", "allowed_in": "infrared", "gruneisen_parameter": 1.49, "slope_cm-1_per_GPa": 4.2, "kinetic_energy_and_motion": "S 84%, V 15%"}, {"frequency_cm-1": 244, "symmetry": "Au", "allowed_in": "infrared", "gruneisen_parameter": 1.67, "slope_cm-1_per_GPa": 5.1, "kinetic_energy_and_motion": "S 84%; stretches V–S and Co–S"}, {"frequency_cm-1": 245, "symmetry": "Bg", "allowed_in": "Raman", "gruneisen_parameter": 1.4, "slope_cm-1_per_GPa": 4.3, "kinetic_energy_and_motion": "S 95%"}, {"frequency_cm-1": 280, "symmetry": "Ag", "allowed_in": "Raman", "gruneisen_parameter": 0.71, "slope_cm-1_per_GPa": 2.5, "kinetic_energy_and_motion": "S 72%, V 28%"}, {"frequency_cm-1": 298, "symmetry": "Ag", "allowed_in": "Raman", "gruneisen_parameter": 1.38, "slope_cm-1_per_GPa": 5.1, "kinetic_energy_and_motion": "S 64%, V 36%; stretches V–S"}, {"frequency_cm-1": 299, "symmetry": "Bu", "allowed_in": "infrared", "gruneisen_parameter": 1.19, "slope_cm-1_per_GPa": 4.5, "kinetic_energy_and_motion": "S 56%, V 38%; stretches V–S"}, {"frequency_cm-1": 302, "symmetry": "Bg", "allowed_in": "Raman", "gruneisen_parameter": 1.01, "slope_cm-1_per_GPa": 3.9, "kinetic_energy_and_motion": "S 67%, V 33%; stretches V–S"}, {"frequency_cm-1": 308, "symmetry": "Au", "allowed_in": "infrared", "gruneisen_parameter": 1.06, "slope_cm-1_per_GPa": 4.1, "kinetic_energy_and_motion": "S 65%, V 35%; stretches V–S"}, {"frequency_cm-1": 336, "symmetry": "Bu", "allowed_in": "infrared", "gruneisen_parameter": 1.0, "slope_cm-1_per_GPa": 4.2, "kinetic_energy_and_motion": "S 92%"}, {"frequency_cm-1": 346, "symmetry": "Ag", "allowed_in": "Raman", "gruneisen_parameter": 1.05, "slope_cm-1_per_GPa": 4.6, "kinetic_energy_and_motion": "S 89%; stretches V–S"}, {"frequency_cm-1": 362, "symmetry": "Ag", "allowed_in": "Raman", "gruneisen_parameter": 0.8, "slope_cm-1_per_GPa": 3.7, "kinetic_energy_and_motion": "S 90%; stretches V–S"}, {"frequency_cm-1": 391, "symmetry": "Bu", "allowed_in": "infrared", "gruneisen_parameter": 0.57, "slope_cm-1_per_GPa": 2.8, "kinetic_energy_and_motion": "S 60%, V 40%; stretches V–S"}], "bulk_modulus_GPa": 80, "percent_change_of_axes_for_1_percent_of_volume": {"a": 0.43, "b": 0.29, "c": 0.28}}, "structure": {"cell": {"a": 12.455, "b": 3.465, "c": 5.883, "beta": 116.81}, "sites": [["Co", "2a", 0, 0, 0], ["V", "4i", 0.2589, 0, 0.2915], ["S", "4i", 0.117, 0, 0.4502], ["S", "4i", 0.3641, 0, 0.0228]], "relaxed_in": "r²SCAN", "starting_structure": "a calculated one from the Materials Project"}, "ground_state": {"method": "r²SCAN", "program": "dft", "energy_above_hull_meV_per_atom": 30, "magnetic_order": "ferrimagnetic"}, "notes_on_the_results": {"notes": ["If it's really a metal, free electrons largely hide the infrared lines.", "A separate calculation of its harmonic spectrum, by frozen waves, found no imaginary mode at its own wavevectors.", "The remaining notes are on the crystal's structure and ground state.", "The ground state's bands, in r²SCAN, touch or overlap only slightly, and that functional can close a real gap."]}, "run_times": {"this_property": ["r²SCAN relaxation in a fixed cell, 7 runs (7 atoms, 972 k-points, spin-polarised): from 17 s (1 step) to 41 s (5 steps) on 16 vCPUs (AMD EPYC), summing to 3.6 min.", "r²SCAN finite-difference Γ-point phonons with their ground state, 3 runs (7 atoms, 972 k-points, spin-polarised): 10 to 11 min each on 16 vCPUs (AMD EPYC), summing to 33 min.", "Together these used 9.7 vCPU-hours."]}}